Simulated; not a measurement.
{"formula": "Ba2Zn2SnSi", "space_group": "P-6m2", "property": "Mössbauer parameters", "of": {"nucleus": "119Sn"}, "method": {"name": "r²SCAN", "program": "dft", "known_error": "In our tests its isomer shifts missed 27 measured ones by 0.12 mm/s on average, and its splittings were typically a quarter off, and too large for tin(II)."}, "notes": ["The parameters are for atoms at rest. Velocities are for the γ ray of 23.87 keV. The splitting has the sign of eQVzz, for the excited level's tabulated quadrupole moment Q of −132 mb (Stone, IAEA, INDC(NDS)-0833, 2021).", "The isomer shift is against CaSnO₃ or SnO₂, from the density at the nucleus by a straight line that is fitted to the measured shifts of 27 sites. How well it ranks similar crystals hasn't been tested.", "Spin–orbit coupling is left out, which can move the gradients at and beside Sn. In our tests it moved some heavy elements' by next to nothing, and Bi's in Bi₂Se₃ by over half."], "values": {"sites": {"Sn": {"isomer_shift_mm_per_s": 1.81, "quadrupole_splitting_mm_per_s": 0.33, "Vzz_1e21_V_per_m2": -3.93, "asymmetry": 0, "Vzz_axis": "along c"}}}, "structure": {"cell": {"a": 4.527, "c": 9.941}, "sites": [["Ba", "2g", 0, 0, 0.2391], ["Zn", "1c", "1/3", "2/3", 0], ["Zn", "1f", "2/3", "1/3", 0.5], ["Sn", "1d", "1/3", "2/3", 0.5], ["Si", "1e", "2/3", "1/3", 0]], "relaxed_in": "r²SCAN", "starting_structure": "a calculated one from the Open Quantum Materials Database"}, "ground_state": {"method": "r²SCAN", "program": "dft", "energy_above_hull_meV_per_atom": 23, "magnetic_order": "none"}, "notes_on_the_results": {"notes": ["By Löwdin's projections, Sn's valence shell holds 1.49 s and 3.65 p electrons, of which the p orbital along the axis of Vzz holds 1.26 electrons, and the two across it 1.19 each on average. These counts move charge from anions to cations, so they compare only between sites with like neighbours, and to about 0.03 electron. In our tests an imbalance of under 0.2 electron followed the gradient poorly. In a few test crystals an s electron was worth about +3.6 mm/s of shift, and a p electron −0.4."]}, "run_times": {"this_property": ["r²SCAN single point with electric field gradients (6 atoms, 2,916 k-points): 13 s on 16 vCPUs (AMD EPYC).", "r²SCAN single point with electric field gradients (6 atoms, 1,372 k-points): 22 s on 4 vCPUs (AMD EPYC).", "r²SCAN single point (6 atoms, 605 k-points): 15 s on 4 vCPUs (AMD EPYC).", "Together these used 5.9 vCPU-minutes."]}}